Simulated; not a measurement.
{"reaction": "Mg(acac)2(PMe3) → Mg(acac)2 + PMe3", "what": "Loss of PMe3 from bis(acetylacetonato)(trimethylphosphine)magnesium as a neutral molecule, in the gas", "ligands": {"acac": "acetylacetonato", "PMe3": "trimethylphosphine"}, "about": "Each species is calculated as one uncharged molecule in vacuum, in its lowest form found, whatever its form in a real solid, liquid or vapour. Molecules are chosen to fill series, and some have never been made.", "series": ["Loss of L from Mg(acac)2L as a neutral molecule, in the gas"], "method": {"program": "The DFT code, in Gaussian basis sets, with all electrons and scalar relativity (X2C).", "structures": "Shapes, conformers and spins were searched with the learned potential OrbMol-v2. The lowest few of each spin were then relaxed in PBE0-D3(BJ), which also gave the harmonic vibrations. That used x2c-TZVPPall on C and H, and the energies' basis on other atoms.", "energies": "Single points on those structures, each with a search for lower electronic states, in x2c-TZVPPall (quadruple zeta from K on) with added diffuse functions, and with no counterpoise correction. Open shells are unrestricted, and so is a singlet where that lowers it. Each species has the spin that is lowest in ωB97M-V, which is the main method. ωB97M(2) is a double hybrid.", "CCSD(T)": "On restricted Hartree–Fock orbitals, in x2c-TZVPPall, plus MP2's change on going to x2c-QZVPPall with added diffuse functions. Hf to Hg instead have cc-pwCVTZ-PP and cc-pwCVQZ-PP, with core potentials. The valence is correlated, with any shells just under it, and the rest is frozen. It isn't extrapolated to a complete basis.", "thermal_terms": "An ideal gas at 1 bar, of rigid rotors with PBE0-D3(BJ)'s unscaled harmonic vibrations. The entropy of modes under about 100 cm⁻¹ is damped by Grimme's formula. Only one conformer counts, so entropies and free energies of floppy molecules are rough. All the methods share these terms, and the spin–orbit shift.", "charges_and_bond_orders": "Intrinsic charges and spin populations come from the DFT code's own form of intrinsic atomic orbitals, and bond orders are Wiberg–Mayer indices in similar orbitals.", "spin_orbit_coupling": "Only degenerate radicals' first-order lowering is counted, from their PBE0 orbitals, or for a free atom from the DFT code's built-in PBE atom."}, "check_against_measurements": "This reaction counts as unchecked, as the check had too few cases like it. On 25 measured binding enthalpies of neutral ligands (mostly CO on transition metals, and amines and ethers on group 13), ωB97M-V is off by a mean of 13 kJ/mol (12%), and misses the marks that were set beforehand.", "check_of_the_search": "Of 139 random reactions that were searched again, with 2.5 times the effort and other random starts, 0 of 263 species and 2 of 32 saddles came out over 4 kJ/mol lower. The largest fall in a barrier was 41 kJ/mol (13%). The reaction enthalpies moved by a mean of 0.1 kJ/mol (0.04%). That leaves out 1 whose repeat hadn't ended.", "products_less_reactants": {"enthalpy_at_298_K_kJ_per_mol": {"ωB97M-V": 36.2, "PBE0-D3(BJ)": 41.4, "r²SCAN-D4": 39.2, "ωB97M(2)": 36.9, "CCSD(T)": 36.4}, "agreement": "The 5 values agree on its sign. They span 5 kJ/mol, or 14% of ωB97M-V's.", "its_parts_kJ_per_mol": {"ωB97M-V electronic energy": 41.4, "spin–orbit shift": 0.0, "PBE0-D3(BJ) zero-point energy": -2.1, "heating to 298 K": -3.1}, "PBE0-D3(BJ)_entropy_at_298_K_J_per_mol_K": 138, "ωB97M-V_Gibbs_energy_at_1_bar_kJ_per_mol": {"298 K": -5, "500 K": -36, "700 K": -68}, "D3(BJ)_dispersion's_part_of_PBE0's_value_kJ_per_mol": 26.6}, "the_broken_bond_in_PBE0-D3(BJ)": {"ligand": "PMe3", "distances_Å": {"Mg–P": 2.681}, "bond_order": 0.16, "relaxed_force_constant_N_per_m": 41, "ligand's_intrinsic_charge_e": 0.08, "ligand's_Bader_charge_e": 0.05, "electronic_energy_to_part_the_unrelaxed_fragments_kJ_per_mol": 85, "their_relaxation_afterwards_kJ_per_mol": {"the rest": -35, "the ligand": -4}}, "ceilings_on_the_rate": {"method": "A rough ceiling, as no path was searched: the equilibrium constant, times the rate at which the two products would rejoin if every collision of hard spheres 5 Å across did so, and at most kT/h. A barrier to rejoining, a change of spin or the need to line up makes the real rate lower, perhaps by powers of ten. It's the forward rate alone, in the high-pressure limit, so a small molecule at a reactor's pressure can be far slower, and a surface far faster. The rates aren't checked against measurements, and an error of 10 kJ/mol changes one 8-fold at 300 °C. The methods share their entropies, whose error can be tenfold too, and isn't in the spread.", "200 °C": {"log10_of_the_rate_per_s": {"ωB97M-V": 13.0, "PBE0-D3(BJ)": 12.7, "r²SCAN-D4": 12.9, "ωB97M(2)": 13.0, "CCSD(T)": 13.0}, "spread_across_methods_in_powers_of_ten": 0.3, "at the cap that kT/h sets": ["ωB97M-V", "ωB97M(2)", "CCSD(T)"]}, "300 °C": "In every method it's at the cap that kT/h sets, 10^13.1 per s, so the energies don't limit it.", "400 °C": "In every method it's at the cap that kT/h sets, 10^13.1 per s, so the energies don't limit it."}, "species": [{"species": "Mg(acac)2(PMe3)", "name": "bis(acetylacetonato)(trimethylphosphine)magnesium", "formula": "C13H23MgO4P", "spin": "singlet", "starts_relaxed": {"by the learned potential": 48, "by DFT, until clearly higher": 3}, "in_PBE0-D3(BJ)": {"bonds_to_the_centre": [{"ligand": "acac", "count": 2, "binds": "by 2 of its 2 possible donor atoms", "distances_Å": {"Mg–O": [1.972, 2.011]}, "sum_of_those_bonds'_orders": 0.28, "ligand's_intrinsic_charge_e": -0.84}, {"ligand": "PMe3", "count": 1, "distances_Å": {"Mg–P": 2.681}, "bond_order": 0.16, "relaxed_force_constant_N_per_m": 41, "ligand's_intrinsic_charge_e": 0.08}], "angles_degrees": {"O–Mg–O": [88, 90, 95, 98, 127, 167], "O–Mg–P": [81, 88, 98, 135]}, "centre's_charge_e": {"intrinsic": 1.61, "Bader": 1.76}, "dipole_moment_D": 3.15, "highest_filled_level_eV": -6.16, "orbital_gap_eV": 5.37, "zero_point_energy_kJ_per_mol": 891.9, "entropy_at_298_K_J_per_mol_K": 725, "strongest_harmonic_infrared_bands_[cm⁻¹,km/mol]": [[1456, 248], [1517, 165], [1540, 513], [1571, 734], [1662, 1105]], "atoms_Å": "Mg 0.000 0.000 0.000; C 4.165 0.984 0.070; C 2.850 0.527 -0.494; O 1.868 0.560 0.296; C 2.795 0.103 -1.828; C 1.627 -0.347 -2.455; C 1.690 -0.771 -3.895; O 0.496 -0.428 -1.901; H 4.972 0.950 -0.660; H 4.421 0.355 0.925; H 4.055 2.003 0.447; H 3.707 0.123 -2.406; H 0.993 -0.166 -4.479; H 2.688 -0.679 -4.320; H 1.357 -1.808 -3.974; C -2.188 -3.362 1.467; C -1.632 -1.968 1.412; O -0.800 -1.742 0.491; C -2.055 -1.034 2.367; C -1.549 0.272 2.477; C -2.031 1.140 3.606; O -0.706 0.787 1.700; H -1.366 -4.064 1.623; H -2.927 -3.493 2.256; H -2.635 -3.608 0.502; H -2.773 -1.360 3.106; H -2.764 0.643 4.239; H -1.174 1.442 4.210; H -2.466 2.053 3.193; C -2.988 -0.335 -2.065; P -2.125 1.052 -1.253; C -3.465 1.851 -0.306; C -1.866 2.206 -2.643; H -2.278 -0.849 -2.713; H -3.849 0.000 -2.647; H -3.318 -1.042 -1.303; H -3.084 2.760 0.161; H -4.323 2.099 -0.935; H -3.783 1.174 0.488; H -1.139 1.768 -3.327; H -2.794 2.410 -3.182; H -1.457 3.145 -2.268"}}, {"species": "Mg(acac)2", "name": "bis(acetylacetonato)magnesium", "formula": "C10H14MgO4", "spin": "singlet", "starts_relaxed": {"by the learned potential": 32, "by DFT, until clearly higher": 1}, "in_PBE0-D3(BJ)": {"bonds_to_the_centre": [{"ligand": "acac", "count": 2, "binds": "by 2 of its 2 possible donor atoms", "distances_Å": {"Mg–O": [1.942, 1.942]}, "sum_of_those_bonds'_orders": 0.32, "ligand's_intrinsic_charge_e": -0.83}], "angles_degrees": {"O–Mg–O": [93, 118]}, "centre's_charge_e": {"intrinsic": 1.66, "Bader": 1.77}, "dipole_moment_D": 0.0, "highest_filled_level_eV": -6.64, "orbital_gap_eV": 5.39, "zero_point_energy_kJ_per_mol": 594.4, "entropy_at_298_K_J_per_mol_K": 547, "strongest_harmonic_infrared_bands_[cm⁻¹,km/mol]": [[547, 156], [1452, 447], [1520, 630], [1573, 917], [1651, 1184]], "atoms_Å": "Mg 0.000 0.000 0.000; C -1.917 2.433 2.884; C -1.479 1.197 2.156; O -0.734 1.383 1.150; C -1.909 -0.053 2.619; C -1.576 -1.283 2.035; C -2.111 -2.546 2.641; O -0.843 -1.427 1.013; H -2.450 3.083 2.188; H -1.032 2.980 3.217; H -2.553 2.216 3.739; H -2.544 -0.071 3.492; H -1.272 -3.189 2.917; H -2.732 -2.364 3.515; H -2.689 -3.083 1.887; C 4.027 -0.095 -1.298; C 2.530 -0.033 -1.365; O 1.925 -0.063 -0.254; C 1.909 0.052 -2.618; C 0.524 0.116 -2.825; C 0.000 0.206 -4.227; O -0.348 0.107 -1.908; H 4.389 0.743 -0.698; H 4.321 -1.009 -0.778; H 4.495 -0.068 -2.280; H 2.545 0.069 -3.491; H -0.595 1.116 -4.325; H 0.792 0.207 -4.973; H -0.672 -0.635 -4.408"}}, {"species": "PMe3", "name": "trimethylphosphine", "formula": "C3H9P", "smiles": "CP(C)C", "spin": "singlet"}], "run_times": ["search over shapes, conformers and spins, with the learned potential OrbMol-v2, 3 runs (13 to 42 atoms): 17 to 633 s each on 4 vCPUs (AMD EPYC).", "PBE0-D3(BJ) relaxations and vibrations, in the DFT code, 2 runs (29 to 42 atoms): 224 to 1,499 s each on 16 vCPUs (AMD EPYC).", "single points in four functionals, with PBE0's charges and bond orders, in the DFT code, 2 runs (29 to 42 atoms): 150 to 309 s each on 16 vCPUs (AMD EPYC).", "PBE0-D3(BJ) relaxations and vibrations, in the DFT code (13 atoms): 23 s on 4 vCPUs (AMD EPYC).", "single points in four functionals, with PBE0's charges and bond orders, in the DFT code (13 atoms): 56 s on 4 vCPUs (AMD EPYC).", "CCSD(T) in a triple-zeta basis, and MP2 in a quadruple-zeta one, in the DFT code, 2 runs (29 to 42 atoms): 49 to 225 s each on one H200.", "CCSD(T) in a triple-zeta basis, and MP2 in a quadruple-zeta one, in the DFT code (13 atoms): 18 s on 16 vCPUs (AMD EPYC).", "PBE0-D3(BJ) single points of the two unrelaxed fragments, in the DFT code (29 atoms): 23 s on 16 vCPUs (AMD EPYC)."]}